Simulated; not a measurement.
{"formula": "Sr5Rh2Ag", "space_group": "I4/mcm", "property": "optical response and colour of a metal", "method": {"name": "r²SCAN", "program": "dft", "known_error": "In our tests on 21 metals, its reflectance near 633 nm missed the measured one by 4 percentage points in the median, but by 19 to 28 in copper, TiN and AuAl₂, and in an earlier test by 38 in VN."}, "notes": ["The spectrum is that of independent particles, without local fields or spin–orbit coupling. The free electrons' damping isn't calculated, but taken as 0.1 eV. The transitions between bands are smeared by 0.1 eV, and their lifetimes, which would smooth peaks and dips, are left out.", "A reflectance is a flat surface's at normal incidence, and the colour is that of its mirror reflection in daylight. They and ε are means over polarisations. The film is free-standing and has that mean ε, and the sunlight is AM1.5G. The sphere is far smaller than the wavelength, and a value for a range is a mean over photon energy.", "The lowest plasmon is taken as the first energy at which ε₁ rises through zero with an ε₂ under 2, or under 5 if that zero is sharp. The strongest peak of energy loss can lie far higher."], "values": {"unscreened_plasma_energy_of_free_electrons_eV": 2.15, "least_unscreened_plasma_energy_over_polarisations_eV": 2.07, "polarisation_of_plasmon_and_onset": "none, as they are those of the mean ε", "lowest_plasmon_eV": 5.91, "interband_onset_eV": null, "reflectance_percent": {"450 nm": 49, "550 nm": 52, "633 nm": 52, "650 nm": 52}, "permittivity_at_633_nm": {"ε1": -2.1, "ε2": 15}, "interband_ε2": {"0.5 eV": 47, "0.75 eV": 33, "1 eV": 27, "1.25 eV": 21, "1.5 eV": 17, "2 eV": 14, "3 eV": 7.1, "5 eV": 2.3}, "plasmonic_quality_−ε1/ε2_at_633_nm": 0.14, "colour_CIELAB": {"L*": 77, "a*": -1, "b*": 2, "C*": 3}, "sunlight_absorbed_by_an_opaque_piece_percent": 46, "daylight_through_a_10_nm_film_percent": 33, "width_of_hyperbolic_range_eV": 0.0, "absorption_of_a_small_sphere_in_water_um2_per_um3": {"400 to 700 nm": 25, "700 to 1350 nm": 7.4}, "mean_interband_ε2_from_800_to_2500_nm": 28}, "structure": {"cell": {"a": 8.158, "c": 15.243}, "sites": [["Sr", "4c", 0, 0, 0], ["Sr", "16l", 0.1698, 0.6698, 0.1326], ["Rh", "8h", 0.384, 0.884, 0], ["Ag", "4a", 0, 0, 0.25]], "relaxed_in": "r²SCAN", "starting_structure": "a guess, made by putting other elements into another crystal's structure, and relaxing or resizing it with learned potentials"}, "ground_state": {"method": "r²SCAN", "program": "dft", "energy_above_hull_meV_per_atom": 0, "magnetic_order": "none"}, "notes_on_the_results": {"notes": ["The free electrons' plasma energy is 2.15 eV (2.1 across c and 2.3 along c). The mean ε₁ first rises through zero at 0.73 eV, but with an ε₂ of 35 that is too damped to count as a plasmon. The lowest zero that is sharp, or has little loss, is the plasmon at 5.91 eV. By axis, the lowest plasmons are: 5.80 eV (a zero at 0.41 eV is too damped) across c and 6.89 eV along c.", "Up to 8 eV, the mean ε₂ of the transitions between bands has a local peak of 2.2 at 7.2 eV. It is already over 1 at 0.3 eV, the lowest energy that is looked at, so no onset is given. A clear window, in which it stays under 1 just above the plasmon, is looked for only where the plasmon lies under 5 eV.", "At 633 nm, depending on the polarisation, it reflects 50% across c and 55% along c, a contrast of 5 points.", "Between 0.5 and 5 eV, a small sphere of it in water absorbs with its most prominent peak at 4.32 eV, where its cross-section for each volume is 134 μm² per μm³ and ε is −2.4 + 2.6i for the polarisation that absorbs most. The sphere's plasmon needs ε₁ near −3.5 and a small ε₂.", "From 5.80 eV to 6.89 eV, ε₁ is negative for one polarisation and positive for another, and that is the widest of several such stretches. But to count as hyperbolic it has to be larger in size than ε₂ in both, and no such range is 0.05 eV wide. Within that stretch it comes nearest at 5.95 eV, where ε is 0.31 + 1.7i across c and −0.31 + 1.8i along c."]}, "run_times": {"this_property": ["r²SCAN single point with independent-particle optics (16 atoms, 147 k-points, 310 bands, k·p interpolation between the k-points): 6.8 min on 4 vCPUs (Intel Xeon)."]}}